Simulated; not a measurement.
{"subject": "Diffusion of Ti along the coincidence interface of Rh(111) with β-Si3N4(0001)", "series": ["Solutes and the host's own atoms diffusing along the coincidence interface of Rh(111) with β-Si3N4(0001), in which the moving element changes", "Diffusion of Ti along interfaces of Rh (fcc), in which the liner or cap changes"], "method": "Plane-wave PAW r²SCAN, at a cutoff of 510 eV, with no spin–orbit coupling, zero-point energy, tunnelling or entropy. The periodic cell has 293 sites and one defect, 13.4 Å from its images. Its size is fixed, as are the atoms at its second interface, 10.7 Å away through the Rh and 12.0 Å on the other side. The perfect crystal's cell has 108 sites, and meshes that are about as dense. A learned potential proposed the defect's forms and the hops between them, some of several atoms at once, from 4.4 Å into the Rh, where heights are negative, to 1.0 Å beyond the interface. The guest wasn't tried on the sites of the Si3N4 or inside that, where it may lie lower. An optimiser of ours then relaxed on r²SCAN's forces the forms that might be lowest, and the forms and saddles of the lowest routes, aiming at 0.03 eV/Å, on 2 k-points and with a Gaussian smearing of 0.25 eV. Those runs had no spin. It passed by those of the host's hops that the potential, corrected by the case's DFT results, put about 0.3 eV or more under their route's top. Hops in which atoms pass from site to site in a ring round the cell were left out. Each relaxed hop was traced from end to end, in steps that move no atom by more than about 1 Å, so a short one may have no points but its ends and its top. No frequencies were calculated. Each energy is a single point on 19 k-points, with a search for lower electronic states, extrapolated from a smearing of 0.15 eV. There the program solves a few k-points and interpolates to the rest, and the search's trials take a coarser mesh. The other methods are such single points on r²SCAN's deciding structures, on 19 k-points, scaled to their own volume of Rh: PBEsol (480 eV, lengths × 0.9943) and RPBE (480 eV, lengths × 1.0142). Lengths, charges and moments are r²SCAN's. A route is a chain of hops that carries Ti on without end, at least partly along the named direction, and its migration barrier is its highest point over that defect's lowest form. A guest and its vacancy or extra atom travel together, within about half the cell's width, so routes on which they part are left out. Each activation energy counts from the lowest state in its own cell, so where the interface binds the mover it can have a higher one than the crystal and still carry more. An activation energy adds the cost of forming that defect from the lowest state of Ti in the same cell, with the host's atoms taken from or given to the perfect crystal.", "known_errors": "In random cases without a gap, a second search, twice as hard and on another potential, changed the easiest direction's value by 0.03 eV on average (2% of the mean value), and by over 0.1 eV in 4 of 32, and the other direction's by 0.02 eV on average (1% of the mean value), and by over 0.1 eV in 3 of 32. In tests, mostly of metals' grain boundaries, a new search in a cell of about twice the area changed the easiest direction's value by 0.15 eV on average (8% of the mean value), and by over 0.1 eV in 7 of 12, and the other direction's by 0.13 eV on average (6% of the mean value), and by over 0.1 eV in 3 of 11. One ordered boundary or interface at 0 K isn't a real one, which is more disordered and has many routes.", "lab_check": "This sort missed its lab check, of activation energies along wires' interfaces. Differences between liners or caps were off by 0.39 eV, or 128% of their measured size. Real liners and caps are often amorphous, and ours are crystals.", "clean_interface": {"method": "r²SCAN", "surface_cells_of_wire_and_partner": [25, 3], "angle_between_their_shortest_lattice_vectors_deg": 30.0, "wire_strain_percent": 0, "partner_principal_strains_percent": [2.0, 2.0], "wire_thickness_A": 10.7, "partner_thickness_A": 12.0, "wire_atoms_in_a_full_layer": 25, "wire_atoms_added_at_the_interface": 0, "wires_outer_layers": [{"atoms": 25, "spacing_from_the_partners_first_layer_A": 1.95}], "pairs_across_the_interface": {"Rh-N": {"shortest_A": 2.08, "within_2.56_A": {"pairs_per_nm2": 11.5, "mean_A": 2.2}}, "Rh-Si": {"shortest_A": 2.26, "within_3.04_A": {"pairs_per_nm2": 19.2, "mean_A": 2.67}}}, "work_of_separation_J_m2": 2.5, "work_of_parting_one_layer_within_the_wire_J_m2": 3.88, "found_by": "learned potentials' searches over translations and the number of the wire's atoms, with the lowest forms relaxed in r²SCAN. The orientation and termination were chosen, and the interface was kept sharp."}, "in_the_perfect_crystal": [{"defect": "Ti on a site", "searched": {"PET-MAD": {"starts": 5, "forms": 1}, "r²SCAN": {"forms": 1}}, "forms": [{"form": "A", "Ti": {"neighbours_A": {"Rh": [2.67, 2.67, 2.67, 2.67, 2.67, 2.67, 2.67, 2.68, 2.68, 2.68, 2.68, 2.68]}, "next_atom_beyond_those_A": 3.79, "Voronoi_volume_A3": 13.5, "from_the_nearest_Rh_site_A": 0.0, "Bader_charge_e": 1.56}, "over_the_lowest_form_eV": {"r²SCAN": 0.0}}], "lowest_form_over_the_lowest_state_of_Ti_here_eV": {"r²SCAN": 0.0, "PBEsol": 0.0, "RPBE": 0.0}}, {"defect": "Ti in place of Rh, with one Rh vacancy", "searched": {"PET-MAD": {"starts": 20, "forms": 6, "paths": 15}, "r²SCAN": {"forms": 5, "paths": 3, "further_tops_looked_at": 3}}, "forms": [{"form": "A", "Ti": {"neighbours_A": {"Rh": [2.65, 2.65, 2.65, 2.65, 2.68, 2.68, 2.68, 2.69, 2.7, 2.7, 2.7, 2.74]}, "next_atom_beyond_those_A": 3.75, "Voronoi_volume_A3": 13.6, "from_the_nearest_Rh_site_A": 0.05, "Bader_charge_e": 1.56}, "emptiest_Rh_site_before_it_was_emptied": {"neighbours_A": {"Rh": [2.69, 2.69, 2.69, 2.69, 2.69, 2.69, 2.69, 2.69, 2.69, 2.69, 2.69, 2.69]}, "next_atom_beyond_those_A": 3.8, "Voronoi_volume_A3": 13.7}, "nearest_atom_to_that_site_now_A": 2.64, "Ti_to_that_A": 5.32, "over_the_lowest_form_eV": {"r²SCAN": 0.0}}, {"form": "B", "Ti": {"neighbours_A": {"Rh": [2.67, 2.67, 2.67, 2.67, 2.68, 2.68, 2.68, 2.68, 2.68, 2.68, 2.68, 2.68]}, "next_atom_beyond_those_A": 3.79, "Voronoi_volume_A3": 13.6, "from_the_nearest_Rh_site_A": 0.0, "Bader_charge_e": 1.56}, "emptiest_Rh_site_before_it_was_emptied": {"neighbours_A": {"Rh": [2.69, 2.69, 2.69, 2.69, 2.69, 2.69, 2.69, 2.69, 2.69, 2.69, 2.69, 2.69]}, "next_atom_beyond_those_A": 3.8, "Voronoi_volume_A3": 13.7}, "nearest_atom_to_that_site_now_A": 2.63, "Ti_to_that_A": 7.11, "over_the_lowest_form_eV": {"r²SCAN": 0.05}}, {"form": "C", "Ti": {"neighbours_A": {"Rh": [2.61, 2.62, 2.62, 2.62, 2.67, 2.67, 2.72, 2.72, 2.72, 2.72, 2.76]}, "next_atom_beyond_those_A": 3.69, "Voronoi_volume_A3": 14.6, "from_the_nearest_Rh_site_A": 0.1, "Bader_charge_e": 1.55}, "emptiest_Rh_site_before_it_was_emptied": {"neighbours_A": {"Rh": [2.69, 2.69, 2.69, 2.69, 2.69, 2.69, 2.69, 2.69, 2.69, 2.69, 2.69, 2.69]}, "next_atom_beyond_those_A": 3.8, "Voronoi_volume_A3": 13.7}, "nearest_atom_to_that_site_now_A": 2.59, "Ti_to_that_A": 2.59, "over_the_lowest_form_eV": {"r²SCAN": 0.17}}], "lowest_form_over_the_lowest_state_of_Ti_here_eV": {"r²SCAN": 1.72, "PBEsol": 1.97, "RPBE": 1.62}, "main_hops": [{"hop": 1, "between_forms": ["C", "C"], "atoms_that_move_A": [["Ti", 2.49]], "Ti_at_the_top": {"neighbours_A": {"Rh": [2.4, 2.41, 2.41, 2.41]}, "next_atom_beyond_those_A": 2.93, "Voronoi_volume_A3": 16.9, "Bader_charge_e": 1.55}, "top_over_its_two_ends_eV": {"r²SCAN": [1.1, 1.1]}, "top_over_the_lowest_form_eV": {"r²SCAN": 1.27}}, {"hop": 2, "between_forms": ["C", "C"], "atoms_that_move_A": [["Rh", 2.62]], "Rh_at_the_top": {"neighbours_A": {"Ti": [2.34], "Rh": [2.47, 2.49, 2.57, 2.81, 2.82, 3.02, 3.02]}, "next_atom_beyond_those_A": 3.42, "Voronoi_volume_A3": 17.2, "Bader_charge_e": -0.13}, "top_over_its_two_ends_eV": {"r²SCAN": [1.83, 1.83]}, "top_over_the_lowest_form_eV": {"r²SCAN": 2.0}}], "lowest_route_in_any_direction": {"hops_in_a_repeat": 4, "repeat_A": 2.69, "highest_hop": 2, "migration_barrier_eV": {"r²SCAN": 2.0, "PBEsol": 2.11, "RPBE": 1.84}}}, {"defect": "Ti as an interstitial, or on a site beside an interstitial Rh atom", "not_calculated": "The learned potential put this defect's forms, and any routes that it found, over 1 eV above another's."}], "at_the_interface": [{"defect": "Ti on a site", "searched": {"PET-MAD": {"starts": 34, "forms": 18}, "r²SCAN": {"forms": 2}}, "forms": [{"form": "A", "Ti": {"height_A": -0.79, "neighbours_A": {"N": [1.99]}, "next_atom_beyond_those_A": 2.65, "Voronoi_volume_A3": 14.3, "from_the_nearest_Rh_site_A": 0.12, "Bader_charge_e": 1.66}, "over_the_lowest_form_eV": {"r²SCAN": 0.0}}, {"form": "B", "Ti": {"height_A": -0.84, "neighbours_A": {"N": [2.03]}, "next_atom_beyond_those_A": 2.59, "Voronoi_volume_A3": 13.8, "from_the_nearest_Rh_site_A": 0.08, "Bader_charge_e": 1.65}, "over_the_lowest_form_eV": {"r²SCAN": 0.08}}], "lowest_form_over_the_lowest_state_of_Ti_here_eV": {"r²SCAN": 0.0, "PBEsol": 0.0, "RPBE": 0.0}}, {"defect": "Ti in place of Rh, with one Rh vacancy", "searched": {"PET-MAD": {"starts": 292, "forms": 272, "paths": 462}, "r²SCAN": {"forms": 37, "paths": 24, "further_tops_looked_at": 10}}, "forms": [{"form": "A", "Ti": {"height_A": -0.78, "neighbours_A": {"N": [1.95]}, "next_atom_beyond_those_A": 2.57, "Voronoi_volume_A3": 13.7, "from_the_nearest_Rh_site_A": 0.14, "Bader_charge_e": 1.68}, "emptiest_Rh_site_before_it_was_emptied": {"height_A": -1.06, "neighbours_A": {"N": [2.18], "Si": [2.34]}, "next_atom_beyond_those_A": 2.64, "Voronoi_volume_A3": 13.1}, "nearest_atom_to_that_site_now_A": 2.06, "Ti_to_that_A": 4.35, "over_the_lowest_form_eV": {"r²SCAN": 0.0}}, {"form": "B", "Ti": {"height_A": -0.78, "neighbours_A": {"N": [1.96]}, "next_atom_beyond_those_A": 2.62, "Voronoi_volume_A3": 14.2, "from_the_nearest_Rh_site_A": 0.12, "Bader_charge_e": 1.67}, "emptiest_Rh_site_before_it_was_emptied": {"height_A": -1.06, "neighbours_A": {"N": [2.18], "Si": [2.34]}, "next_atom_beyond_those_A": 2.64, "Voronoi_volume_A3": 13.1}, "nearest_atom_to_that_site_now_A": 2.08, "Ti_to_that_A": 5.49, "over_the_lowest_form_eV": {"r²SCAN": 0.05}}, {"form": "C", "Ti": {"height_A": -0.87, "neighbours_A": {"N": [2.2], "Rh": [2.52, 2.57, 2.59, 2.65, 2.66, 2.73, 2.79, 2.9], "Si": [2.71]}, "next_atom_beyond_those_A": 3.44, "Voronoi_volume_A3": 15.1, "from_the_nearest_Rh_site_A": 0.2, "Bader_charge_e": 1.6}, "emptiest_Rh_site_before_it_was_emptied": {"height_A": -1.06, "neighbours_A": {"N": [2.18], "Si": [2.34]}, "next_atom_beyond_those_A": 2.64, "Voronoi_volume_A3": 13.1}, "nearest_atom_to_that_site_now_A": 2.1, "Ti_to_that_A": 2.86, "over_the_lowest_form_eV": {"r²SCAN": 0.34}}, {"form": "D", "Ti": {"height_A": -3.07, "neighbours_A": {"Rh": [2.51, 2.55, 2.6, 2.61, 2.65, 2.69, 2.7, 2.73, 2.76, 2.8, 2.83]}, "next_atom_beyond_those_A": 3.71, "Voronoi_volume_A3": 14.5, "from_the_nearest_Rh_site_A": 0.1, "Bader_charge_e": 1.55}, "emptiest_Rh_site_before_it_was_emptied": {"height_A": -0.9, "neighbours_A": {"N": [2.47], "Si": [2.49], "Rh": [2.64, 2.64, 2.67, 2.71, 2.71, 2.73, 2.74, 2.78, 2.81]}, "next_atom_beyond_those_A": 3.33, "Voronoi_volume_A3": 15.0}, "nearest_atom_to_that_site_now_A": 2.47, "Ti_to_that_A": 2.64, "over_the_lowest_form_eV": {"r²SCAN": 0.72}}, {"form": "E", "Ti": {"height_A": -0.82, "neighbours_A": {"N": [1.95]}, "next_atom_beyond_those_A": 2.4, "Voronoi_volume_A3": 16.0, "from_the_nearest_Rh_site_A": 0.59, "Bader_charge_e": 1.67}, "emptiest_Rh_site_before_it_was_emptied": {"height_A": -0.9, "neighbours_A": {"N": [2.08]}, "next_atom_beyond_those_A": 2.64, "Voronoi_volume_A3": 14.3}, "nearest_atom_to_that_site_now_A": 2.1, "Ti_to_that_A": 2.1, "over_the_lowest_form_eV": {"r²SCAN": 1.06}}, {"form": "F", "Ti": {"height_A": -0.95, "neighbours_A": {"N": [2.29], "Rh": [2.53, 2.56, 2.61, 2.61, 2.62, 2.65, 2.68, 2.88], "Si": [2.7]}, "next_atom_beyond_those_A": 3.41, "Voronoi_volume_A3": 14.8, "from_the_nearest_Rh_site_A": 0.15, "Bader_charge_e": 1.58}, "emptiest_Rh_site_before_it_was_emptied": {"height_A": -3.17, "neighbours_A": {"Rh": [2.62, 2.65, 2.66, 2.66, 2.67, 2.69, 2.71, 2.71, 2.71, 2.73, 2.74, 2.74]}, "next_atom_beyond_those_A": 3.77, "Voronoi_volume_A3": 13.7}, "nearest_atom_to_that_site_now_A": 2.49, "Ti_to_that_A": 2.77, "over_the_lowest_form_eV": {"r²SCAN": 1.21}}], "lowest_form_over_the_lowest_state_of_Ti_here_eV": {"r²SCAN": 0.65, "PBEsol": 0.69, "RPBE": 0.69}, "main_hops": [{"hop": 1, "between_forms": ["F", "D"], "atoms_that_move_A": [["Ti", 2.68]], "Ti_at_the_top": {"height_A": -1.96, "neighbours_A": {"Rh": [2.36, 2.36, 2.39, 2.45]}, "next_atom_beyond_those_A": 2.91, "Voronoi_volume_A3": 17.0, "Bader_charge_e": 1.54}, "top_over_its_two_ends_eV": {"r²SCAN": [0.67, 1.16]}, "top_over_the_lowest_form_eV": {"r²SCAN": 1.88}}, {"hop": 2, "between_forms": ["C", "E"], "atoms_that_move_A": [["Rh", 2.85]], "Rh_at_the_top": {"height_A": -1.05, "neighbours_A": {"N": [2.32, 2.61], "Si": [2.37], "Rh": [2.47, 2.52, 2.68, 2.82], "Ti": [2.63]}, "next_atom_beyond_those_A": 2.97, "Voronoi_volume_A3": 15.4, "Bader_charge_e": -0.07}, "top_over_its_two_ends_eV": {"r²SCAN": [1.82, 1.1]}, "top_over_the_lowest_form_eV": {"r²SCAN": 2.16}}], "lowest_route_along_[-101]": {"hops_in_a_repeat": 39, "repeat_A": {"[-101]": 6.72, "[1-21]": 11.64}, "highest_hop": 2, "migration_barrier_eV": {"r²SCAN": 2.16, "PBEsol": 2.05, "RPBE": 1.92}}, "lowest_route_along_[1-21]": {"hops_in_a_repeat": 39, "repeat_A": {"[-101]": 6.72, "[1-21]": 11.64}, "highest_hop": 2, "migration_barrier_eV": {"r²SCAN": 2.16, "PBEsol": 2.05, "RPBE": 1.92}}}, {"defect": "Ti as an interstitial, or on a site beside an interstitial Rh atom", "searched": {"PET-MAD": {"starts": 272, "forms": 100, "paths": 1228}, "r²SCAN": {"forms": 16, "paths": 7, "further_tops_looked_at": 23}}, "forms": [{"form": "A", "Ti": {"height_A": 1.13, "neighbours_A": {"N": [2.12, 2.19, 2.24, 2.58, 2.68], "Rh": [2.38, 2.67], "Si": [2.66]}, "next_atom_beyond_those_A": 2.73, "Voronoi_volume_A3": 13.0, "from_the_nearest_Rh_site_A": 2.24, "Bader_charge_e": 1.74}, "over_the_lowest_form_eV": {"r²SCAN": 0.0}}, {"form": "B", "Ti": {"height_A": -0.66, "neighbours_A": {"N": [1.85]}, "next_atom_beyond_those_A": 2.64, "Voronoi_volume_A3": 14.5, "from_the_nearest_Rh_site_A": 0.26, "Bader_charge_e": 1.69}, "Rh_atom_farthest_off_a_site": {"height_A": 1.11, "neighbours_A": {"N": [2.08, 2.14, 2.15]}, "next_atom_beyond_those_A": 2.43, "Voronoi_volume_A3": 14.6, "from_the_nearest_Rh_site_A": 2.04}, "Ti_to_that_A": 3.4, "host_atoms_well_off_their_sites": 2, "over_the_lowest_form_eV": {"r²SCAN": 1.13}}, {"form": "C", "Ti": {"height_A": -0.9, "neighbours_A": {"N": [2.53, 3.13], "Rh": [2.56, 2.58, 2.69, 2.69, 2.71, 2.72, 2.74, 2.77, 2.92], "Si": [3.06]}, "next_atom_beyond_those_A": 3.46, "Voronoi_volume_A3": 15.0, "from_the_nearest_Rh_site_A": 0.27, "Bader_charge_e": 1.57}, "Rh_atom_farthest_off_a_site": {"height_A": 1.21, "neighbours_A": {"N": [2.08, 2.26, 2.39], "Si": [2.34, 2.7], "Rh": [2.51, 2.71]}, "next_atom_beyond_those_A": 2.84, "Voronoi_volume_A3": 14.3, "from_the_nearest_Rh_site_A": 2.24}, "Ti_to_that_A": 3.78, "host_atoms_well_off_their_sites": 1, "over_the_lowest_form_eV": {"r²SCAN": 1.56}}, {"form": "D", "Ti": {"height_A": -1.24, "neighbours_A": {"Rh": [2.27, 2.41, 2.42, 2.43, 2.52, 2.59, 2.89], "Si": [2.74]}, "next_atom_beyond_those_A": 2.98, "Voronoi_volume_A3": 13.5, "from_the_nearest_Rh_site_A": 0.97, "Bader_charge_e": 1.48}, "Rh_atom_farthest_off_a_site": {"height_A": 0.14, "neighbours_A": {"N": [2.11, 2.25], "Ti": [2.27], "Rh": [2.44, 2.62, 2.66], "Si": [2.71]}, "next_atom_beyond_those_A": 2.78, "Voronoi_volume_A3": 13.1, "from_the_nearest_Rh_site_A": 1.45}, "Ti_to_that_A": 2.27, "host_atoms_well_off_their_sites": 2, "over_the_lowest_form_eV": {"r²SCAN": 2.1}}, {"form": "E", "Ti": {"height_A": -1.27, "neighbours_A": {"N": [2.2], "Rh": [2.33, 2.4, 2.46, 2.5, 2.52, 2.72, 2.73, 2.77]}, "next_atom_beyond_those_A": 2.86, "Voronoi_volume_A3": 12.5, "from_the_nearest_Rh_site_A": 0.47, "Bader_charge_e": 1.56}, "Rh_atom_farthest_off_a_site": {"height_A": 0.56, "neighbours_A": {"N": [2.02, 2.16, 2.17, 2.67], "Ti": [2.33], "Si": [2.4, 2.55, 2.65], "Rh": [2.48, 2.61]}, "next_atom_beyond_those_A": 3.07, "Voronoi_volume_A3": 11.3, "from_the_nearest_Rh_site_A": 1.87}, "Ti_to_that_A": 2.33, "host_atoms_well_off_their_sites": 2, "over_the_lowest_form_eV": {"r²SCAN": 2.96}}], "lowest_form_over_the_lowest_state_of_Ti_here_eV": {"r²SCAN": 0.28, "PBEsol": 0.22, "RPBE": 0.41}, "main_hops": [{"hop": 1, "between_forms": ["C", "D"], "atoms_that_move_A": [["Rh", 3.86], ["Rh", 1.37], ["Ti", 1.2]], "Ti_at_the_top": {"height_A": -1.6, "neighbours_A": {"Rh": [2.18, 2.29, 2.38, 2.42, 2.48, 2.71, 2.75]}, "next_atom_beyond_those_A": 2.87, "Voronoi_volume_A3": 12.6, "Bader_charge_e": 1.41}, "top_over_its_two_ends_eV": {"r²SCAN": [1.71, 1.17]}, "top_over_the_lowest_form_eV": {"r²SCAN": 3.27}}, {"hop": 2, "between_forms": ["E", "B"], "atoms_that_move_A": [["Rh", 4.16], ["Rh", 0.9]], "Rh_at_the_top": {"height_A": 0.63, "neighbours_A": {"N": [2.02, 2.3, 2.52], "Ti": [2.26], "Si": [2.39, 2.44, 2.62], "Rh": [2.64]}, "next_atom_beyond_those_A": 2.72, "Voronoi_volume_A3": 12.3, "Bader_charge_e": -0.07}, "top_over_its_two_ends_eV": {"r²SCAN": [0.43, 2.26]}, "top_over_the_lowest_form_eV": {"r²SCAN": 3.39}}], "lowest_route_along_[-101]": {"hops_in_a_repeat": 21, "repeat_A": {"[-101]": 6.72, "[1-21]": 11.63}, "highest_hop": 2, "migration_barrier_eV": {"r²SCAN": 3.39, "PBEsol": 3.25, "RPBE": 2.92}}, "lowest_route_along_[1-21]": {"hops_in_a_repeat": 21, "repeat_A": {"[-101]": 6.72, "[1-21]": 11.63}, "highest_hop": 2, "migration_barrier_eV": {"r²SCAN": 3.39, "PBEsol": 3.25, "RPBE": 2.92}}}], "result": {"in the perfect crystal": {"carried_in_r²SCAN_by": "Ti in place of Rh, with one Rh vacancy", "activation_energy_eV": {"r²SCAN": 3.72, "PBEsol": 4.07, "RPBE": 3.46}}, "along [-101]": {"carried_in_r²SCAN_by": "Ti in place of Rh, with one Rh vacancy", "activation_energy_eV": {"r²SCAN": 2.8, "PBEsol": 2.74, "RPBE": 2.61}}, "along [1-21]": {"carried_in_r²SCAN_by": "Ti in place of Rh, with one Rh vacancy", "activation_energy_eV": {"r²SCAN": 2.8, "PBEsol": 2.74, "RPBE": 2.61}}, "segregation_energy_eV_negative_if_bound": {"r²SCAN": -0.51, "PBEsol": -0.5, "RPBE": -0.52}, "easiest_top_over_the_lowest_state_in_the_perfect_crystal_eV": {"r²SCAN": 2.29, "PBEsol": 2.24, "RPBE": 2.08}, "easiest_direction_less_the_perfect_crystal_eV": {"r²SCAN": -0.92, "PBEsol": -1.33, "RPBE": -0.85}, "agreement": "The methods agree on the sign. In r²SCAN, PBEsol and RPBE the activation energy is lower along the interface. They span 0.48 eV, or 36% of the largest.", "with_the_segregation_energy_counted": {"about": "That difference plus the segregation energy is the change in the activation energy of the flux of Ti, while it's dilute and in equilibrium with the perfect crystal. A strongly bound one soon fills its sites, and then gains less.", "easiest_direction_less_the_perfect_crystal_eV": {"r²SCAN": -1.43, "PBEsol": -1.83, "RPBE": -1.38}, "agreement": "The methods agree on the sign. In r²SCAN, PBEsol and RPBE that flux has a lower activation energy along the interface. They span 0.45 eV, or 25% of the largest."}, "log10_rates": {"about": "The common logarithm of (kT/h) exp(−E/kT), per second, with that activation energy as E. The prefactor is assumed, and entropies and correlation are left out, so it may be off by a few powers of ten.", "at_100_C": {"easiest direction": {"r²SCAN": -24.9, "PBEsol": -24.1, "RPBE": -22.4, "spread": 2.5}, "perfect crystal": {"r²SCAN": -37.4, "PBEsol": -42.1, "RPBE": -33.8, "spread": 8.3}}, "at_400_C": {"easiest direction": {"r²SCAN": -7.8, "PBEsol": -7.4, "RPBE": -6.4, "spread": 1.4}, "perfect crystal": {"r²SCAN": -14.7, "PBEsol": -17.3, "RPBE": -12.8, "spread": 4.5}}}}, "structures": {"of": "Ti in place of Rh, with one Rh vacancy, at the interface, relaxed in r²SCAN", "cell_A": [[13.4368, 0.0, 0.0], [-6.7184, 11.6366, 0.0], [0.0, 0.0, 22.7301]], "interface_at_z_A": 11.37, "symbols": "Si Si Si N N N N Si Si Si N N N N Si Si Si N N N N Si Si Si N N N N Si Si Si N N N N Si Si Si N N N N Rh Rh Rh Rh Rh Rh Rh Rh Rh Rh Rh Rh Rh Rh Rh Rh Rh Rh Rh Rh Rh Rh Rh Rh Rh Si Si Si N N N N Si Si Si N N N N Si Si Si N N N N Si Si Si N N N N Si Si Si N N N N Si Si Si N N N N Si Si Si N N N N Si Si Si N N N N Si Si Si N N N N Si Si Si N N N N Si Si Si N N N N Si Si Si N N N N Si Si Si N N N N Si Si Si N N N N Si Si Si N N N N Si Si Si N N N N Si Si Si N N N N Si Si Si N N N N Rh Rh Rh Rh Rh Rh Rh Rh Rh Rh Rh Rh Rh Rh Rh Rh Rh Rh Rh Rh Rh Rh Rh Rh Rh Rh Rh Rh Rh Rh Rh Rh Rh Rh Rh Rh Rh Rh Rh Rh Rh Rh Rh Rh Rh Rh Rh Rh Rh Rh Rh Rh Rh Rh Rh Rh Rh Rh Rh Rh Rh Rh Rh Rh Rh Rh Rh Rh Rh Rh Rh Rh Rh Rh Rh Rh Rh Rh Rh Rh Rh Rh Rh Rh Rh Rh Rh Rh Rh Rh Rh Rh Rh Rh Rh Rh Rh Rh Ti", "lowest_form_A": [[5.54, 6.32, 21.01], [5.15, 9.35, 21.0], [2.75, 7.55, 20.96], [4.5, 7.74, 21.07], [11.21, 1.06, 20.9], [6.91, 1.42, 20.9], [2.03, 9.16, 20.9], [-1.2, 10.26, 21.0], [5.16, 1.6, 20.96], [-4.02, 11.43, 21.01], [-2.27, 11.63, 21.07], [4.49, 4.95, 20.89], [0.19, 5.29, 20.89], [2.04, 1.4, 20.89], [-1.2, 2.49, 20.96], [-1.53, 5.52, 21.01], [9.48, 3.67, 21.0], [-2.23, 3.91, 21.07], [-2.25, 8.87, 20.9], [6.88, 9.14, 20.9], [8.8, 5.27, 20.9], [7.87, 1.4, 22.33], [1.57, 10.0, 22.33], [10.71, 0.25, 22.33], [8.96, 0.0, 22.29], [2.17, 6.68, 22.28], [6.59, 6.1, 22.42], [4.6, 10.22, 22.42], [1.18, 5.32, 22.3], [1.52, 2.25, 22.3], [4.01, 4.08, 22.3], [2.24, 3.88, 22.2], [-4.73, 10.64, 22.42], [-0.17, 10.3, 22.42], [4.7, 2.54, 22.28], [7.78, 9.15, 22.37], [8.34, 6.04, 22.37], [-2.68, 8.09, 22.37], [-4.48, 7.76, 22.28], [9.01, 2.75, 22.42], [-0.16, 2.42, 22.28], [-1.86, 6.54, 22.42], [-5.71, 11.63, 1.37], [-0.47, 2.35, 1.54], [-1.8, 4.59, 1.66], [-3.11, 6.84, 1.65], [-4.36, 9.4, 1.65], [3.65, 0.03, 1.66], [2.27, 2.32, 1.72], [0.87, 4.64, 1.72], [-0.51, 6.89, 1.37], [-1.77, 9.26, 1.48], [-0.43, 11.61, 1.4], [4.92, 2.31, 1.54], [3.58, 4.69, 1.72], [2.26, 6.99, 1.54], [0.9, 9.22, 1.62], [8.96, 0.0, 1.68], [7.53, 2.38, 1.62], [6.22, 4.76, 1.37], [4.87, 7.02, 1.66], [3.6, 9.34, 1.4], [11.73, 0.05, 1.62], [10.27, 2.33, 1.4], [8.9, 4.66, 1.48], [7.47, 7.04, 1.65], [6.3, 9.36, 1.48], [5.64, 6.33, 12.3], [5.36, 9.46, 12.33], [2.91, 7.51, 12.43], [4.66, 7.82, 12.39], [11.35, 1.14, 12.38], [6.84, 1.29, 12.35], [2.21, 9.06, 12.41], [-1.04, 10.13, 12.31], [5.13, 1.53, 12.35], [-3.99, 11.34, 12.33], [-2.21, 11.48, 12.38], [4.48, 5.02, 12.26], [0.28, 5.5, 12.38], [2.12, 1.36, 12.3], [-0.96, 2.41, 12.32], [-1.45, 5.51, 12.3], [9.56, 3.5, 12.13], [11.37, 3.84, 12.18], [-2.05, 8.7, 12.24], [7.04, 9.16, 12.34], [8.79, 5.12, 12.16], [7.97, 1.39, 13.64], [1.64, 10.0, 13.7], [10.77, 0.21, 13.68], [9.03, -0.02, 13.61], [2.37, 6.66, 13.83], [6.6, 6.27, 13.73], [4.81, 10.27, 13.76], [1.28, 5.31, 13.74], [1.64, 2.27, 13.71], [4.02, 4.08, 13.67], [2.29, 3.88, 13.61], [-4.42, 10.53, 13.79], [-0.11, 10.14, 13.76], [4.7, 2.47, 13.74], [8.03, 9.1, 13.72], [8.33, 6.06, 13.62], [-2.65, 7.88, 13.66], [-4.39, 7.68, 13.6], [9.03, 2.8, 13.67], [-0.08, 2.47, 13.79], [-1.99, 6.28, 13.75], [5.59, 6.31, 15.17], [5.27, 9.36, 15.18], [2.81, 7.57, 15.23], [4.57, 7.75, 15.16], [11.26, 1.02, 15.16], [7.01, 1.44, 15.13], [2.09, 9.17, 15.19], [-1.14, 10.18, 15.17], [5.26, 1.6, 15.17], [-3.92, 11.43, 15.2], [4.55, -0.02, 15.15], [4.55, 4.89, 15.14], [0.28, 5.31, 15.18], [2.09, 1.4, 15.17], [-1.14, 2.44, 15.18], [-1.47, 5.45, 15.18], [9.51, 3.65, 15.12], [11.26, 3.85, 15.13], [-2.17, 8.75, 15.13], [7.02, 9.14, 15.16], [8.78, 5.25, 15.12], [7.97, 1.42, 16.58], [1.58, 10.02, 16.61], [10.75, 0.18, 16.59], [9.0, -0.01, 16.59], [2.28, 6.72, 16.65], [6.55, 6.3, 16.62], [4.77, 10.22, 16.62], [1.25, 5.29, 16.62], [1.58, 2.26, 16.6], [4.04, 4.06, 16.58], [2.29, 3.87, 16.59], [-4.44, 10.59, 16.64], [-0.18, 10.18, 16.63], [4.76, 2.46, 16.6], [7.97, 9.15, 16.61], [8.3, 6.12, 16.57], [-2.68, 7.93, 16.58], [-4.43, 7.73, 16.58], [9.0, 2.84, 16.59], [-0.17, 2.43, 16.62], [-1.97, 6.32, 16.62], [5.56, 6.33, 18.07], [5.22, 9.36, 18.07], [2.77, 7.57, 18.08], [4.52, 7.75, 18.09], [11.24, 1.02, 18.04], [6.98, 1.44, 18.03], [2.03, 9.17, 18.06], [-1.17, 10.21, 18.07], [5.22, 1.6, 18.05], [-3.96, 11.43, 18.09], [4.51, -0.01, 18.08], [4.53, 4.9, 18.03], [0.25, 5.32, 18.05], [2.03, 1.4, 18.05], [-1.17, 2.45, 18.06], [-1.51, 5.48, 18.08], [9.48, 3.68, 18.06], [-2.21, 3.87, 18.08], [-2.19, 8.78, 18.03], [6.97, 9.18, 18.05], [8.76, 5.28, 18.03], [7.94, 1.42, 19.48], [1.54, 10.03, 19.48], [10.72, 0.18, 19.48], [8.97, 0.0, 19.51], [2.25, 6.72, 19.5], [6.52, 6.31, 19.53], [4.72, 10.21, 19.52], [1.22, 5.3, 19.49], [1.54, 2.27, 19.48], [4.01, 4.06, 19.47], [2.26, 3.88, 19.49], [-4.49, 10.59, 19.54], [-0.21, 10.22, 19.53], [4.73, 2.46, 19.48], [7.92, 9.16, 19.5], [8.27, 6.14, 19.48], [-2.72, 7.96, 19.48], [-4.46, 7.75, 19.51], [8.98, 2.84, 19.51], [-0.21, 2.45, 19.5], [-1.99, 6.35, 19.52], [-4.5, 10.88, 3.79], [0.86, 1.53, 3.76], [-0.5, 3.85, 3.82], [-1.81, 6.2, 3.8], [-3.13, 8.53, 3.75], [-1.8, 10.87, 3.81], [3.61, 1.56, 3.83], [2.21, 3.88, 3.88], [0.85, 6.23, 3.78], [-0.47, 8.53, 3.81], [0.86, 10.86, 3.8], [6.26, 1.54, 3.69], [4.92, 3.88, 3.78], [3.53, 6.25, 3.82], [2.22, 8.56, 3.7], [3.56, 10.88, 3.82], [8.93, 1.57, 3.8], [7.57, 3.9, 3.81], [6.23, 6.2, 3.81], [4.87, 8.56, 3.8], [6.25, 10.87, 3.81], [11.59, 1.56, 3.69], [10.27, 3.87, 3.81], [8.9, 6.2, 3.74], [7.58, 8.58, 3.75], [-3.17, 10.09, 5.97], [2.18, 0.8, 5.95], [0.83, 3.1, 6.0], [-0.48, 5.44, 5.98], [-1.83, 7.77, 5.95], [-0.5, 10.1, 6.01], [4.91, 0.8, 6.0], [3.54, 3.1, 6.02], [2.19, 5.44, 6.03], [0.85, 7.77, 6.01], [2.17, 10.08, 5.96], [7.58, 0.8, 5.96], [6.23, 3.1, 5.99], [4.87, 5.42, 5.97], [3.51, 7.78, 5.98], [4.88, 10.08, 5.99], [10.26, 0.79, 5.98], [8.92, 3.13, 5.99], [7.55, 5.44, 5.98], [6.22, 7.78, 5.96], [-5.87, 10.11, 5.97], [12.92, 0.79, 5.98], [11.58, 3.1, 5.99], [10.24, 5.45, 5.96], [-4.53, 7.78, 5.88], [-1.88, 9.35, 8.18], [3.49, 0.04, 8.1], [2.16, 2.34, 8.18], [0.77, 4.67, 8.27], [-0.48, 7.0, 8.16], [0.78, 9.34, 8.25], [6.22, 0.06, 8.17], [4.85, 2.36, 8.28], [3.5, 4.66, 8.19], [2.17, 6.98, 8.25], [3.48, 9.3, 8.17], [8.89, 0.02, 8.17], [7.61, 2.39, 8.19], [6.21, 4.64, 8.16], [4.86, 6.96, 8.1], [6.2, 9.28, 8.18], [4.86, 11.58, 8.17], [10.25, 2.35, 8.22], [8.93, 4.69, 8.19], [7.61, 7.04, 8.12], [-4.53, 9.3, 8.15], [0.81, 0.03, 8.13], [-0.52, 2.3, 8.21], [-1.88, 4.67, 8.13], [-3.22, 7.03, 8.12], [-0.6, 8.52, 10.49], [-1.93, 11.07, 10.28], [3.46, 1.72, 10.55], [2.1, 3.87, 10.32], [2.02, 8.58, 10.4], [0.74, 10.9, 10.42], [6.34, 1.71, 10.36], [4.87, 4.0, 10.47], [3.27, 6.12, 10.56], [4.74, 8.4, 10.31], [3.45, 10.83, 10.33], [8.98, 1.74, 10.41], [7.66, 4.02, 10.51], [6.3, 6.24, 10.15], [7.54, 8.55, 10.45], [6.15, 10.79, 10.39], [11.52, 1.36, 10.33], [8.94, 6.27, 10.42], [-3.21, 8.6, 10.47], [-4.6, 10.87, 10.19], [0.79, 1.54, 10.64], [-0.74, 3.85, 10.32], [-1.91, 6.25, 10.18], [0.71, 6.16, 10.58]], "top_of_the_easiest_route_A": [[5.54, 6.32, 21.01], [5.15, 9.35, 21.0], [2.75, 7.55, 20.96], [4.5, 7.74, 21.07], [11.21, 1.06, 20.9], [6.91, 1.42, 20.9], [2.03, 9.16, 20.9], [-1.2, 10.26, 21.0], [5.16, 1.6, 20.96], [-4.02, 11.43, 21.01], [-2.27, 11.63, 21.07], [4.49, 4.95, 20.89], [0.19, 5.29, 20.89], [2.04, 1.4, 20.89], [-1.2, 2.49, 20.96], [-1.53, 5.52, 21.01], [9.48, 3.67, 21.0], [-2.23, 3.91, 21.07], [-2.25, 8.87, 20.9], [6.88, 9.14, 20.9], [8.8, 5.27, 20.9], [7.87, 1.4, 22.33], [1.57, 10.0, 22.33], [10.71, 0.25, 22.33], [8.96, 0.0, 22.29], [2.17, 6.68, 22.28], [6.59, 6.1, 22.42], [4.6, 10.22, 22.42], [1.18, 5.32, 22.3], [1.52, 2.25, 22.3], [4.01, 4.08, 22.3], [2.24, 3.88, 22.2], [-4.73, 10.64, 22.42], [-0.17, 10.3, 22.42], [4.7, 2.54, 22.28], [7.78, 9.15, 22.37], [8.34, 6.04, 22.37], [-2.68, 8.09, 22.37], [-4.48, 7.76, 22.28], [9.01, 2.75, 22.42], [-0.16, 2.42, 22.28], [-1.86, 6.54, 22.42], [-5.71, 11.63, 1.37], [-0.47, 2.35, 1.54], [-1.8, 4.59, 1.66], [-3.11, 6.84, 1.65], [-4.36, 9.4, 1.65], [3.65, 0.03, 1.66], [2.27, 2.32, 1.72], [0.87, 4.64, 1.72], [-0.51, 6.89, 1.37], [-1.77, 9.26, 1.48], [-0.43, 11.61, 1.4], [4.92, 2.31, 1.54], [3.58, 4.69, 1.72], [2.26, 6.99, 1.54], [0.9, 9.22, 1.62], [8.96, 0.0, 1.68], [7.53, 2.38, 1.62], [6.22, 4.76, 1.37], [4.87, 7.02, 1.66], [3.6, 9.34, 1.4], [11.73, 0.05, 1.62], [10.27, 2.33, 1.4], [8.9, 4.66, 1.48], [7.47, 7.04, 1.65], [6.3, 9.36, 1.48], [5.55, 6.43, 12.33], [5.18, 9.53, 12.32], [2.68, 7.49, 12.32], [4.47, 7.89, 12.39], [11.25, 1.26, 12.39], [6.73, 1.4, 12.4], [1.66, 8.93, 12.35], [-1.03, 10.65, 12.36], [5.09, 1.9, 12.32], [-4.09, 11.52, 12.31], [-2.35, 11.87, 12.31], [4.46, 5.05, 12.3], [0.11, 5.27, 12.28], [1.82, 1.39, 12.35], [-1.23, 2.66, 12.39], [-1.61, 5.62, 12.29], [9.26, 3.8, 12.32], [11.04, 4.01, 12.38], [-1.83, 9.02, 12.29], [6.91, 9.34, 12.26], [8.7, 5.42, 12.31], [7.86, 1.44, 13.67], [1.51, 10.07, 13.67], [10.69, 0.31, 13.67], [8.96, 0.04, 13.56], [2.23, 6.67, 13.77], [6.52, 6.46, 13.77], [4.68, 10.34, 13.75], [1.15, 5.3, 13.69], [1.47, 2.34, 13.71], [3.91, 4.19, 13.72], [2.2, 3.92, 13.62], [-4.46, 10.66, 13.77], [-0.17, 10.46, 13.85], [4.63, 2.62, 13.81], [7.93, 9.28, 13.67], [8.26, 6.31, 13.7], [-2.66, 8.13, 13.62], [-4.43, 7.9, 13.57], [8.84, 2.9, 13.74], [-0.24, 2.63, 13.81], [-2.01, 6.5, 13.74], [5.5, 6.42, 15.2], [5.18, 9.44, 15.17], [2.71, 7.61, 15.17], [4.46, 7.83, 15.15], [11.17, 1.11, 15.17], [6.92, 1.5, 15.17], [1.98, 9.22, 15.14], [-1.21, 10.33, 15.22], [5.18, 1.7, 15.19], [-4.0, 11.53, 15.19], [4.46, 0.1, 15.17], [4.46, 5.01, 15.18], [0.19, 5.37, 15.16], [1.96, 1.48, 15.16], [-1.25, 2.55, 15.21], [-1.56, 5.58, 15.17], [9.39, 3.77, 15.16], [11.15, 3.97, 15.15], [-2.21, 8.89, 15.15], [6.94, 9.26, 15.13], [8.71, 5.4, 15.14], [7.9, 1.47, 16.59], [1.52, 10.07, 16.59], [10.69, 0.24, 16.6], [8.94, 0.05, 16.57], [2.21, 6.77, 16.61], [6.49, 6.38, 16.64], [4.71, 10.27, 16.62], [1.18, 5.35, 16.59], [1.5, 2.32, 16.61], [3.97, 4.13, 16.61], [2.22, 3.93, 16.59], [-4.5, 10.66, 16.62], [-0.23, 10.26, 16.65], [4.7, 2.53, 16.64], [7.91, 9.24, 16.58], [8.24, 6.21, 16.6], [-2.74, 8.02, 16.58], [-4.49, 7.82, 16.57], [8.92, 2.91, 16.61], [-0.25, 2.5, 16.63], [-2.02, 6.41, 16.63], [5.52, 6.38, 18.09], [5.18, 9.4, 18.07], [2.72, 7.6, 18.06], [4.47, 7.79, 18.08], [11.2, 1.06, 18.05], [6.94, 1.48, 18.04], [2.0, 9.21, 18.03], [-1.21, 10.26, 18.09], [5.18, 1.65, 18.06], [-4.0, 11.48, 18.08], [4.47, 0.04, 18.09], [4.49, 4.95, 18.06], [0.2, 5.36, 18.04], [1.98, 1.44, 18.04], [-1.22, 2.5, 18.07], [-1.55, 5.54, 18.07], [9.44, 3.73, 18.07], [-2.25, 3.92, 18.08], [-2.24, 8.83, 18.05], [6.93, 9.23, 18.04], [8.72, 5.33, 18.04], [7.92, 1.44, 19.48], [1.52, 10.05, 19.48], [10.7, 0.2, 19.48], [8.95, 0.02, 19.5], [2.23, 6.75, 19.49], [6.51, 6.34, 19.54], [4.7, 10.23, 19.52], [1.19, 5.32, 19.47], [1.52, 2.28, 19.48], [3.99, 4.08, 19.48], [2.23, 3.9, 19.49], [-4.51, 10.62, 19.52], [-0.23, 10.24, 19.53], [4.7, 2.48, 19.5], [7.9, 9.19, 19.48], [8.26, 6.16, 19.5], [-2.74, 7.98, 19.49], [-4.49, 7.78, 19.51], [8.96, 2.86, 19.51], [-0.23, 2.47, 19.5], [-2.01, 6.38, 19.53], [-4.46, 10.85, 3.8], [0.9, 1.51, 3.77], [-0.46, 3.81, 3.82], [-1.77, 6.16, 3.78], [-3.1, 8.48, 3.74], [-1.77, 10.84, 3.8], [3.64, 1.52, 3.83], [2.25, 3.85, 3.88], [0.9, 6.2, 3.77], [-0.44, 8.48, 3.79], [0.89, 10.83, 3.8], [6.29, 1.51, 3.69], [4.96, 3.85, 3.76], [3.57, 6.22, 3.83], [2.26, 8.53, 3.68], [3.59, 10.83, 3.8], [8.95, 1.53, 3.81], [7.61, 3.86, 3.81], [6.26, 6.18, 3.8], [4.92, 8.52, 3.8], [6.3, 10.84, 3.82], [11.63, 1.53, 3.7], [10.3, 3.83, 3.8], [8.93, 6.15, 3.75], [7.61, 8.55, 3.75], [-3.12, 10.02, 5.95], [2.25, 0.73, 5.98], [0.91, 3.05, 6.03], [-0.41, 5.38, 5.95], [-1.78, 7.68, 5.95], [-0.44, 10.03, 5.96], [4.95, 0.72, 6.01], [3.6, 3.03, 6.03], [2.27, 5.4, 6.02], [0.92, 7.72, 5.96], [2.24, 10.04, 5.94], [7.62, 0.73, 5.98], [6.29, 3.04, 5.98], [4.93, 5.36, 5.96], [3.58, 7.73, 5.99], [4.95, 10.04, 5.99], [10.33, 0.73, 5.95], [8.98, 3.06, 5.99], [7.62, 5.38, 5.97], [6.28, 7.72, 5.97], [-5.8, 10.04, 5.98], [12.99, 0.74, 6.0], [11.66, 3.03, 5.99], [10.31, 5.38, 5.96], [-4.48, 7.71, 5.88], [-1.77, 9.19, 8.09], [3.62, -0.12, 8.18], [2.3, 2.22, 8.22], [0.95, 4.59, 8.18], [-0.39, 6.94, 8.14], [0.87, 9.25, 8.13], [6.28, -0.09, 8.22], [4.99, 2.26, 8.22], [3.62, 4.58, 8.18], [2.25, 6.9, 8.26], [3.57, 9.25, 8.13], [8.95, -0.08, 8.17], [7.68, 2.29, 8.17], [6.29, 4.56, 8.14], [4.94, 6.88, 8.1], [6.28, 9.22, 8.18], [4.95, 11.54, 8.21], [10.36, 2.25, 8.16], [9.01, 4.61, 8.17], [7.66, 6.94, 8.16], [-4.46, 9.2, 8.13], [0.88, -0.04, 8.14], [-0.4, 2.28, 8.27], [-1.71, 4.62, 8.11], [-3.17, 6.93, 8.11], [3.66, 1.39, 10.36], [2.32, 3.72, 10.32], [0.82, 6.19, 10.53], [2.16, 8.55, 10.27], [0.63, 10.69, 10.48], [6.47, 1.52, 10.34], [4.99, 3.79, 10.67], [3.49, 6.0, 10.55], [4.81, 8.35, 10.3], [3.55, 10.76, 10.32], [9.05, 1.49, 10.3], [7.71, 3.8, 10.4], [6.31, 6.11, 10.21], [7.53, 8.43, 10.45], [6.25, 10.73, 10.5], [11.65, 1.37, 10.37], [10.49, 3.82, 10.3], [8.97, 6.15, 10.41], [-2.14, 10.2, 10.32], [-4.6, 10.72, 10.22], [0.97, 1.44, 10.5], [-0.27, 3.78, 10.52], [-1.85, 6.35, 10.16], [-0.38, 8.37, 11.01]]}, "run_times": ["search for forms and paths on the learned potential PET-MAD, 31 runs (107 to 294 atoms): 3 to 6,568 s each on 8 vCPUs (AMD EPYC, Intel Xeon).", "search for forms and paths on the learned potential PET-MAD, 2 runs (292 to 294 atoms): 9,074 to 30,025 s each on 16 vCPUs (AMD EPYC, Intel Xeon).", "force constants on the learned potential PET-MAD, from which DFT's optimiser starts, 30 runs (292 to 294 atoms): 92 to 805 s each on 8 vCPUs (AMD EPYC, Intel Xeon).", "r²SCAN relaxations of forms, paths and saddles in the DFT code, 39 runs (292 to 294 atoms): 14 to 357 s each on one H100.", "r²SCAN single point, with a search for lower electronic states, in the DFT code, 23 runs (107 to 294 atoms): 38 to 150 s each on one H100.", "PBEsol stresses of the perfect crystal, for its lattice, in the DFT code (1 atoms): 6 s on 16 vCPUs (AMD EPYC).", "PBEsol single point, with a search for lower electronic states, in the DFT code, 9 runs (107 to 294 atoms): 24 to 61 s each on one H100.", "RPBE stresses of the perfect crystal, for its lattice, in the DFT code (1 atoms): 5 s on 16 vCPUs (AMD EPYC).", "RPBE single point, with a search for lower electronic states, in the DFT code, 9 runs (107 to 294 atoms): 24 to 63 s each on one H100.", "r²SCAN single point, with a search for lower electronic states, in the DFT code (293 atoms): 112 s on one H200.", "PBEsol single point, with a search for lower electronic states, in the DFT code, 2 runs (108 to 293 atoms): 21 to 47 s each on one H200.", "RPBE single point, with a search for lower electronic states, in the DFT code, 2 runs (108 to 293 atoms): 22 to 56 s each on one H200.", "r²SCAN relaxations of forms, paths and saddles in the DFT code, 8 runs (107 to 108 atoms): 411 to 1,270 s each on 8 vCPUs (Intel Xeon).", "r²SCAN single point, with a search for lower electronic states, in the DFT code (108 atoms): 483 s on 16 vCPUs (Intel Xeon 6975P-C).", "PBEsol single point, with a search for lower electronic states, in the DFT code (108 atoms): 128 s on 16 vCPUs (AMD EPYC).", "RPBE single point, with a search for lower electronic states, in the DFT code (108 atoms): 212 s on 16 vCPUs (AMD EPYC)."]}